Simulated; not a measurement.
{"formula": "C20H14Br4N6O6", "space_group": "P-1", "property": "orbital make-up of the electronic states", "method": {"name": "r²SCAN+rVV10, with Löwdin's projections of the states", "program": "our DFT code", "known_error": "In our tests on 61 crystals, our DFT code and VASP agreed within 0.05 eV on a centre and 1 point on a share nine times in ten, but another choice of orbitals often changes a share by 10 to 60% of itself, and typically moves a centre by 0.1 eV, or by 0.3 for an early metal's d and 0.7 for a metal's p."}, "notes": ["Our DFT code projects the states on free atoms' orbitals, made orthogonal by Löwdin's method, and our own script averages over energy, so counts and shares are approximate.", "A shell's centre is the mean energy of the middle 80% of its filled states, over all its element's atoms, and its marks are the means around their 10% and 90% points. Its count includes its share of the bonds, so a formally empty shell has one too.", "Energies are from the valence-band top, and states are counted down to −12 eV. A shell may have gaps between its marks, so its centre is a mean and needn't be a level. Weight in a distant band can pull a mark far out, and the centre too.", "The shares of the highest filled and the lowest empty state are means over any states that are degenerate with them. Those within 0.3 eV can differ, since a flatter band nearby can outweigh that state.", "The rest of the states lies in shells that aren't named, such as most elements' outer s, or in no orbital, as between the atoms.", "These states are calculated without spin–orbit coupling, which would split Br 4p."], "caution": "Some of these results are doubtful; see the notes after them.", "structure": {"cell": {"a": 8.411, "b": 8.569, "c": 9.634, "alpha": 93.13, "beta": 112.79, "gamma": 114.37}, "sites": [["C", "2i", 0.0419, 0.1296, 0.419], ["C", "2i", 0.0813, 0.2647, 0.3262], ["C", "2i", 0.0843, 0.8886, 0.5159], ["C", "2i", 0.1262, 0.0177, 0.4351], ["C", "2i", 0.1311, 0.3425, 0.9349], ["C", "2i", 0.1884, 0.4509, 0.8432], ["C", "2i", 0.2056, 0.225, 0.9739], ["C", "2i", 0.3162, 0.4353, 0.7921], ["C", "2i", 0.3348, 0.2202, 0.9191], ["C", "2i", 0.4231, 0.1025, 0.9616], ["H", "2i", 0.0314, 0.3493, 0.9769], ["H", "2i", 0.1359, 0.5463, 0.8125], ["H", "2i", 0.1652, 0.1383, 0.0454], ["H", "2i", 0.2743, 0.5001, 0.3403], ["H", "2i", 0.3401, 0.7474, 0.2949], ["H", "2i", 0.3642, 0.5168, 0.7194], ["H", "2i", 0.4306, 0.6579, 0.2247], ["O", "2i", 0.0329, 0.7669, 0.8095], ["O", "2i", 0.2454, 0.4106, 0.4075], ["O", "2i", 0.3202, 0.6328, 0.2515], ["N", "2i", 0.3882, 0.3228, 0.8282], ["N", "2i", 0.4292, 0.0464, 0.09], ["N", "2i", 0.4933, 0.0587, 0.8709], ["Br", "2i", 0.1886, 0.73, 0.5336], ["Br", "2i", 0.2921, 0.0453, 0.3411]], "relaxed_in": "r²SCAN+rVV10", "starting_structure": "a measured one from the Crystallography Open Database"}, "values": {"filled_shells": {"C 2p": {"electrons_per_atom": 2.5, "centre_eV": -5.34, "lower_mark_eV": -9.7, "upper_mark_eV": -1.4}, "H 1s": {"electrons_per_atom": 0.6, "centre_eV": -6.47, "lower_mark_eV": -10.1, "upper_mark_eV": -3.4}, "O 2p": {"electrons_per_atom": 4.7, "centre_eV": -4.28, "lower_mark_eV": -8.3, "upper_mark_eV": -1.5}, "N 2p": {"electrons_per_atom": 3.2, "centre_eV": -4.38, "lower_mark_eV": -9.6, "upper_mark_eV": -0.9}, "Br 4p": {"electrons_per_atom": 4.9, "centre_eV": -2.79, "lower_mark_eV": -6.0, "upper_mark_eV": -1.1}}, "shares_within_0.3_eV_of_the_valence_band_top_percent": {"N 2p": 69, "C 2p": 10, "Br 4p": 3, "O 2p": 1, "the rest": 17}, "shares_within_0.3_eV_of_the_conduction_band_bottom_percent": {"N 2p": 95, "C 2p": 2, "the rest": 3}, "shares_of_the_highest_filled_state_percent": {"N 2p": 61, "C 2p": 13, "Br 4p": 9, "O 2p": 1, "the rest": 16}, "shares_of_the_lowest_empty_state_percent": {"N 2p": 94, "C 2p": 3, "the rest": 3}}, "ground_state": {"method": "r²SCAN+rVV10", "program": "our DFT code", "energy_above_hull_meV_per_atom": 332, "magnetic_order": "none"}, "notes_on_the_results": {"notes": ["What a shell has below the lowest energy that is counted, as in the 2s bands of N, O and F, is left out, so its count can be short. That limit may run through a band here, so the marks and centres of H 1s may depend on it.", "The remaining notes are on the crystal's structure and ground state.", "Its volume ends 6% smaller than in the measured structure from which it began. The calculation leaves out thermal and zero-point expansion.", "In our tests on crystals of molecules, so narrow a gap in r²SCAN+rVV10 was typically 25 to 40% narrower than HSE06's, which may itself be too narrow."]}, "run_times": {"this_property": ["Our DFT code, r²SCAN+rVV10 single point with density of states (50 atoms, 48 k-points, 448-point k-mesh for the density of states): 4.2 min on 16 vCPUs (Intel Xeon)."]}}